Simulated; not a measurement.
{"formula": "DyNbO4", "space_group": "I4_1/a", "property": "point defect", "of": {"defect": "interstitial O"}, "method": {"name": "r²SCAN supercell at one k-point, searched from several starting structures in PBEsol, relaxed in VASP, given its energies by single points in our DFT code, corrected for its size, and set against HSE06's band edges", "program": "VASP 6.6.1 for the supercells' structures, with our DFT code for their energies, our DFT code for the band edges and the permittivity, and pydefect 0.10.1 for the correction", "known_error": "This sort of defect wasn't checked systematically, but donors' levels deeper than 0.1 eV were 0.4 eV from measured ones on average, and anion vacancies' 0.6 eV; formation energies were 0.5 eV off for Schottky and Frenkel pairs, nearly all in halides, and a like calculation of neutral oxygen vacancies was 0.8 eV off. All those tests but the oxygen vacancies' had VASP's energies for the supercells, and not our DFT code's. The cells weren't relaxed again in our DFT code, which would usually change the energies only slightly. A capture's relaxation and emission peak are more sensitive to that."}, "notes": ["Charges from +2 to −2 were calculated, in a supercell of 60 atoms whose images lie 9.9 Å apart. There, at one mean-value k-point, away from Γ, VASP relaxed 16 defect structures with PBEsol, and then, with r²SCAN, the best at each charge that the defect held. A relaxation stops, often at its first step in the second functional, once it is predicted to gain under 4 meV more in the first or 8 meV in the second, and that gain is counted. One that runs out of steps may have up to 50 meV left. The size correction (after Kumagai and Oba) uses a static permittivity of 14 to 21 by axis.", "Aligned by the mean electrostatic potential, HSE06's valence-band top lies 0.70 eV below r²SCAN's, and its conduction-band bottom 0.45 eV above r²SCAN's, whose gap is 4.31 eV with the supercell's settings. The 4f electrons of Dy are held in the core, so any band edge, level or trapping that they would bring is left out. Unless it is said below, a deep level stays put while those edges move, so its depth changes by that edge's shift.", "The remaining notes are on the crystal's structure and ground state.", "Dy is calculated as trivalent, with its 4f electrons held in the core, so their moment and levels are left out. Its PAW file is pslibrary's, regenerated with an added f projector that was set by agreement with VASP.", "The gap in r²SCAN is usually too narrow, but the 4f levels that are left out, above all Pr's and Tb's, can really lie inside a wide gap, and make the real one narrower still."], "caution": "Some of these results are doubtful; see the notes after them.", "values": {"host_band_gap_eV": 5.46, "stable_charges": [2, 1, 0, -2], "transition_levels": [{"charges": "+2/+1", "above_valence_band_eV": 0.8, "below_conduction_band_eV": 4.66}, {"charges": "+1/0", "above_valence_band_eV": 0.9, "below_conduction_band_eV": 4.56}, {"charges": "0/-2", "above_valence_band_eV": 2.55, "below_conduction_band_eV": 2.91}], "formation_energy_with_fermi_level_at_valence_band_top_eV": {"+2": 1.0, "+1": 1.79, "0": 2.69, "-1": 5.41, "-2": 7.79}, "formation_energy_with_fermi_level_in_mid_gap_eV": 2.33, "growth_for_these_energies": {"favours_the_defect": "most", "chemical_potentials_from_elements_at_0_K_eV": {"O": -1.1}, "in_equilibrium_with": ["O₂ gas at 1000 K and 1 bar"]}, "opposite_growth": {"chemical_potentials_from_elements_at_0_K_eV": {"O": -4.44}, "in_equilibrium_with": ["elemental Nb", "solid Dy₁₁Nb₃O₂₄ (structure by analogy)"], "adds_to_formation_energy_eV": 3.34}, "unpaired_electrons": {"+2": 0, "+1": 1, "0": 0, "-2": 0}, "capture_of_a_carrier": {"charge_before": 0, "captures": "electron", "zero_phonon_line_eV": 2.74, "relaxation_energy_eV": null, "mean_phonon_energy_meV": null, "huang_rhys_factor": null, "classical_barrier_to_nonradiative_capture_eV": null, "emission_peak_if_radiative_eV": null, "emission_width_at_300_K_eV": null}}, "structure": {"origin_choice": 2, "cell": {"a": 5.191, "c": 10.965}, "sites": [["Dy", "4a", 0, 0.25, 0.125], ["Nb", "4b", 0, 0.25, 0.625], ["O", "16f", 0.1778, 0.0003, 0.2852]], "relaxed_in": "r²SCAN", "starting_structure": "a calculated one from the Materials Project"}, "ground_state": {"method": "r²SCAN", "program": "our DFT code", "energy_above_hull_meV_per_atom": 0, "magnetic_order_without_4f_moments": "none"}, "notes_on_the_results": {"notes": ["The formation energies and levels are from single points in our DFT code with r²SCAN, at the same k-point, on the structures that VASP relaxed: the perfect cell's and the defect's at charges of +2, +1, 0, −1 and −2. The elements' energies are our DFT code's too, as the chemical potentials are. The structures, the spins, the orbitals that decide which states count and the relaxation that follows a capture are VASP's. So are r²SCAN's own gap and band edges above, and the energy by which the perfect crystal traps a carrier, which therefore compares only roughly with the energies here. Our DFT code holds the 4f electrons of Dy in the core too, with an f projector that was set by agreement with VASP.", "The level (0/−2) takes more than one electron at once (negative U), and there the charge −1 lies 0.17 eV higher.", "At a charge of −2, it has 2 Nb at 2.07 to 2.11 Å, 4 O at 2.35 to 2.49 Å and 2 Dy at 2.41 to 2.65 Å, and 2 O atoms have moved 0.5 to 0.7 Å away from it. At a charge of 0, it has 1 O at 1.49 Å. At a charge of +1, with one unpaired electron and 70% of the atoms' spin on three O, it has 1 O at 1.42 Å. At a charge of +2, it has 2 O at 1.47 to 1.52 Å.", "From its element at 0 K, whatever else that would form, it costs 1.10 eV less.", "At a charge of 0 the defect can capture an electron from the conduction-band bottom, which frees 2.74 eV. The energy that the atoms then give to phonons is uncertain, since before they move the captured carrier may lie partly in a band, so it isn't given, and nor is what follows from it. Any error in HSE06's gap passes into these energies. This capture is at the level (0/−1), 2.72 eV above the valence-band top and 2.74 eV below the conduction-band bottom. That isn't among the levels above, since the state at a charge of −1 misses being stable by 0.17 eV where it comes nearest. In that state, with one unpaired electron and 85% of the atoms' spin on two O, it has 2 O at 2.01 to 2.42 Å, 2 Nb at 2.02 to 2.15 Å and 1 Dy at 2.34 Å, and one O atom has moved 0.8 Å away from it. The electron is taken from its band's edge, though by this method it first traps itself in this crystal, by 0.70 eV, which would lower the zero-phonon line by as much.", "O₂ is taken as no richer than at 1000 K and 1 bar, and all else is at 0 K. With the Fermi level less than 1.56 eV below the conduction-band bottom its energy is below zero, so it would form until it had pushed the Fermi level back.", "The charge +1 is stable by only 0.05 eV, which is within this method's error, so it may not be stable at all. Each charge's spin was chosen at a k-point that splits degenerate levels, and in PBEsol unless another came close there, so a higher one may be the true one. Only its likeliest places were calculated, so a lower one may have been missed. Only the nearest neighbours are listed, so longer bonds may be left out. In such a compound of Nb, HSE06's gap may be too wide as well as too narrow, and the levels' depths err with it. The edges' error also passes into the formation energies of charged states, and of those with a shallow or localised carrier.", "Another form of this crystal is 3 meV per atom lower, so this one may be unstable to a distortion that this supercell can't hold."]}, "run_times": {"this_property": ["Our DFT code, r²SCAN single point (12 atoms, 75 k-points): 5 s on 4 vCPUs (Intel Xeon).", "Our DFT code, HSE06 single point with band energies (12 atoms, 32 k-points, bands at 3 k-points): 28 s on 16 vCPUs (AMD EPYC).", "Our DFT code, r²SCAN single point with band energies (12 atoms, 128 k-points, bands at 4 k-points): 5 s on 4 vCPUs (Intel Xeon).", "Our DFT code, r²SCAN DFPT Γ-point phonons, permittivity and Born charges with their ground state (12 atoms, 75 k-points): 5.8 min on 4 vCPUs (Intel Xeon 6975P-C).", "pydefect, finite-size charge corrections, 17 runs: 2 s each on 4 vCPUs (AMD EPYC), summing to 34 s.", "Our DFT code, r²SCAN single point, 6 runs (1 k-point): from 10 s (60 atoms) to 24 s (61 atoms, spin-polarised, charged cell) on 16 vCPUs (Intel Xeon), summing to 95 s.", "Its runs, timed or not, include those on the perfect crystal, and any on an element, but not those behind its hull of competing phases."]}}